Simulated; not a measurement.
{"formula": "Hf2Ga3", "space_group": "Fdd2", "property": "dilute substitutional solute", "of": {"solute": "Cu"}, "method": {"name": "r²SCAN supercell, relaxed in a fixed cell and corrected for its strain", "program": "dft", "known_error": "In pure non-magnetic metals, plain r²SCAN missed 22 measured heats of solution by 0.13 eV on average and up to 0.5, 32 changes of volume by 0.6 Å³ and up to 3.8, with transition metals' the worst, and 18 bindings with a vacancy by 0.07 eV and up to 0.2, and all three heats at saturation were 0.3 to 0.7 eV too high; no compound was checked."}, "notes": ["One atom of Cu took the place of one of Ga or Hf in a supercell of 60 atoms that repeats every 9.4 Å, and the atoms were relaxed in the fixed cell. Each of three unlike sites was calculated.", "An element's sites are numbered in the order in which the structure lists them.", "The values leave out spin–orbit coupling."], "values": {"replaces": "Ga", "site": ["Ga", "8a", 0, 0, 0.1327], "heat_of_solution_from_its_element_eV": 0.15, "chemical_potential_of_the_replaced_atom_for_that_heat_from_its_element_eV": -0.39, "heat_of_solution_at_saturation_eV": 0.34, "change_of_volume_Å3_per_solute_atom": -2.5}, "structure": {"cell": {"a": 9.363, "b": 13.62, "c": 5.449}, "sites": [["Hf", "16b", 0.0689, 0.1977, 0], ["Ga", "8a", 0, 0, 0.1327], ["Ga", "16b", 0.0699, 0.1155, 0.5102]], "relaxed_in": "r²SCAN", "starting_structure": "a measured one from the Crystallography Open Database"}, "ground_state": {"method": "r²SCAN", "program": "dft", "energy_above_hull_meV_per_atom": 0, "magnetic_order": "none"}, "notes_on_the_results": {"notes": ["Its heat of solution on Ga1 is 0.15 eV, counted from fcc Cu (space group Fm-3m). That is for the growth of the host that favours the solute most, with a chemical potential, counted from the element at 0 K, of −0.39 eV for Ga, in equilibrium with solid HfGa (structure by analogy). The heat would be 0.35 eV on Ga2 and 1.39 eV on Hf, in the growth that favours each. So those differences needn't be site preferences. The Cu prefers the site of Ga1 to that of Hf by 1.52 eV where the host is grown poorest in Ga, and the site of Ga1 to that of Hf by 1.06 eV where it is poorest in Hf. At saturation the heat on Ga1 is 0.34 eV, with chemical potentials, counted from the elements at 0 K, of −0.19 eV for Cu and −0.39 eV for Ga, in equilibrium with solid HfGa (structure by analogy) and solid HfCuGa from Alexandria. That heat depends on how stable solid HfGa and solid HfCuGa really are, for which only a predicted structure was used. The higher the heat at saturation, the less dissolves.", "With the Cu on Ga1, relaxing moves the nearest atoms: 4 Ga by 0.06 Å inwards on average; 4 Hf by 0.03 Å inwards on average. The Cu ends 0.17 Å off the site, and as nearest neighbours has 4 Ga at 2.46 to 2.51 Å and 4 Hf at 2.85 to 2.90 Å. By the cell's stress and the host's bulk modulus, each atom of Cu would shrink the crystal by 2.5 Å³, or 14% of a mean atom's volume. The Cu has next to no moment.", "On Ga2 the Cu would change the volume by −2.5 Å³, and has 4 Ga at 2.49 to 2.67 Å and 6 Hf at 2.80 to 2.97 Å. On Hf it would change the volume by −3.2 Å³, ends 0.52 Å off the site, and has 8 Ga at 2.63 to 2.97 Å and 2 Hf at 2.92 to 3.02 Å.", "No site between the atoms was calculated. Each cell was relaxed again after the Cu had been pushed 0.3 Å off its place, so that no symmetry could hold it. That gained no more than 0.02 eV. A lower form may still have been missed. Zero-point motion and the entropy of vibrations are left out."]}, "run_times": {"this_property": ["Choice of a supercell: 3 s on 16 vCPUs (AMD EPYC).", "r²SCAN single point, 9 runs: from 14 s (10 atoms, 864 k-points) to 7.7 min (60 atoms, 144 k-points) on 16 vCPUs (AMD EPYC), summing to 28 min.", "r²SCAN relaxation in a fixed cell, 9 runs (60 atoms, 3×3×3 k-mesh): from 70 s (4 steps) to 4.2 min (7 steps) on 16 vCPUs (AMD EPYC), summing to 22 min.", "Together these used 13 vCPU-hours.", "Its runs, timed or not, include those on the perfect crystal, but not any shared ones behind its elements' energies and its competing phases."]}}